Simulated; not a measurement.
{"formula": "RbNpSnTe3", "space_group": "P2_1/m", "property": "Mössbauer parameters", "of": {"nucleus": "119Sn"}, "method": {"name": "r²SCAN+rVV10", "program": "dft", "known_error": "In our tests its isomer shifts missed 27 measured ones by 0.12 mm/s on average, and its splittings were typically a quarter off, and too large for tin(II)."}, "notes": ["The parameters are for atoms at rest. Velocities are for the γ ray of 23.87 keV. The splitting has the sign of eQVzz, for the excited level's tabulated quadrupole moment Q of −132 mb (Stone, IAEA, INDC(NDS)-0833, 2021).", "The hyperfine field rests on the calculated magnetic order, leaves out its orbital and dipolar parts, and isn't given as a value. At Sb in Pd₂MnSb it was 15% too large (Phys. Rev. C 13, OSTI 7362589).", "The isomer shift is against CaSnO₃ or SnO₂, from the density at the nucleus by a straight line that is fitted to the measured shifts of 27 sites. How well it ranks similar crystals hasn't been tested.", "Spin–orbit coupling is left out, which can move the gradients at and beside Np, Sn and Te. In our tests it moved some heavy elements' by next to nothing, and Bi's in Bi₂Se₃ by over half.", "The gradients are those of the magnetic state, whose order, uneven filling of the orbitals or slight distortion can give a site a gradient or an asymmetry that the structure's symmetry forbids.", "The remaining notes are on the crystal's structure and ground state.", "A partly filled 5f shell has several states in r²SCAN, and a calculation can end in one that is up to 0.1 eV per atom above the lowest, with another gap and another ranking of the magnetic orders.", "The ground state's moments on neptunium are the spins alone, without the orbital moments that spin–orbit coupling brings. The real moments on neptunium, and their order, may be quite different, or they may vanish.", "The ground state's two gaps alone don't show whether spin–orbit coupling has inverted the bands.", "With moments on an open 5f shell, the gap in r²SCAN+rVV10 was typically one to two thirds of HSE06's in our tests, both without spin–orbit coupling, which may narrow them.", "With spin–orbit coupling a gap in r²SCAN+rVV10 is usually too narrow, unless the bands are inverted, so it needn't be nearer the real one than the gap without.", "r²SCAN+rVV10 can choose the wrong magnetic order, or give one to a crystal that really has none."], "caution": "The crystal's structure or ground state is in some doubt; see the notes after the results.", "values": {"sites": {"Sn": {"isomer_shift_mm_per_s": 2.87, "quadrupole_splitting_mm_per_s": 0.76, "Vzz_1e21_V_per_m2": -8.89, "asymmetry": 0.42, "Vzz_axis": "at 33° to its shortest bond (to Te)", "contact_hyperfine_field_T": null}}}, "structure": {"cell": {"a": 9.399, "b": 4.475, "c": 11.861, "beta": 108.42}, "sites": [["Rb", "2e", 0.2265, 0.25, 0.2749], ["Np", "2e", 0.6373, 0.25, 0.1593], ["Sn", "2e", 0.128, 0.25, 0.5536], ["Te", "2e", 0.1095, 0.25, 0.7882], ["Te", "2e", 0.609, 0.25, 0.8897], ["Te", "2e", 0.6554, 0.25, 0.4332]], "relaxed_in": "r²SCAN+rVV10", "starting_structure": "a calculated one from the Alexandria database"}, "ground_state": {"method": "r²SCAN+rVV10", "program": "dft", "energy_above_hull_meV_per_atom": 32, "magnetic_order": "ferromagnetic", "kind_of_order_is_decided_in_this_method": false}, "notes_on_the_results": {"notes": ["At Sn the calculation gives a contact hyperfine field of +1.9 T, counted as positive along the crystal's net spin moment.", "By Löwdin's projections, Sn's valence shell holds 1.69 s and 2.21 p electrons, of which the p orbital along the axis of Vzz holds 0.80 electrons, and the two across it 0.71 each on average. These counts move charge from anions to cations, so they compare only between sites with like neighbours, and to about 0.03 electron. In our tests an imbalance of under 0.2 electron followed the gradient poorly. In a few test crystals an s electron was worth about +3.6 mm/s of shift, and a p electron −0.4.", "The remaining notes are on the crystal's structure and ground state.", "The magnetic order is undecided, since an order that lay near or below parallel spins in rougher runs has no final run on this structure."]}, "run_times": {"this_property": ["r²SCAN+rVV10 single point with electric field gradients, with its SCF unconverged (24 atoms, 48 k-points, spin-polarised): 20 min on 16 vCPUs (Intel Xeon).", "r²SCAN+rVV10 single point with electric field gradients (24 atoms, 48 k-points, spin-polarised): 5.5 min on 16 vCPUs (Intel Xeon).", "r²SCAN+rVV10 single point, with its SCF unconverged (24 atoms, 48 k-points, spin-polarised): 20 min on 16 vCPUs (Intel Xeon).", "r²SCAN+rVV10 single point (24 atoms, 48 k-points, spin-polarised): 27 min on 32 vCPUs (Intel Xeon).", "Together these used 26 vCPU-hours."]}}